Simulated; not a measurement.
{"formula": "BaAgAuSb2", "space_group": "P4/nmm", "property": "relaxed structure and formation energy", "method": {"name": "r²SCAN+rVV10", "program": "dft"}, "notes": ["A learned potential took the relaxation's first steps, and DFT finished it. No distortion of lower symmetry was looked for, except any that an order of spins or orbitals brings, so the crystal may be unstable against one.", "The values with spin–orbit coupling rest on a further run, with no atom moved. All the others leave it out.", "The hull is built from a list of measured and predicted phases of these elements, in the same method. Most of those were relaxed by a learned potential and then loosely by DFT, which in a few left the potential's cell as it was.", "In our tests the cohesive energies of 22 transition metals missed by 0.4 eV per atom on average, and a compound carries its elements' errors in proportion.", "The states at the Fermi level are averaged over about 0.1 eV.", "A label such as Sb1 counts that element's sites, in the structure's order.", "The formation energy is relative to bcc Ba, fcc Ag, fcc Au and rhombohedral Sb.", "Our list of phases has no other structure of this formula, so none was compared."], "structure": {"origin_choice": 2, "cell": {"a": 4.833, "c": 11.386}, "sites": [["Ba", "2c", 0.25, 0.25, 0.2452], ["Ag", "2a", 0.75, 0.25, 0], ["Au", "2c", 0.25, 0.25, 0.6302], ["Sb", "2b", 0.75, 0.25, 0.5], ["Sb", "2c", 0.25, 0.25, 0.8674]], "relaxed_in": "r²SCAN+rVV10", "before_relaxation": {"source": "a calculated one, made by putting other elements into a structure from the Materials Project or the Crystallography Open Database and relaxing it with the learned potential PET-OMat", "space_group": "P2_1/m", "cell": {"a": 4.842, "b": 4.838, "c": 11.792, "beta": 90.36}, "sites": [["Ba", "2e", 0.2437, 0.25, 0.2442], ["Ag", "2e", 0.7824, 0.25, 0.0002], ["Au", "2e", 0.2476, 0.25, 0.6365], ["Sb", "2e", 0.2764, 0.25, 0.8682], ["Sb", "2e", 0.7486, 0.25, 0.5]]}}, "values": {"formation_energy_eV_per_atom": -0.638, "energy_above_hull_meV_per_atom": 0, "cohesive_energy_eV_per_atom": 3.6, "band_gap_eV": 0.0, "states_at_fermi_level_per_eV_per_atom": 0.36, "unenhanced_sommerfeld_coefficient_mJ_per_K2_per_mol_of_atoms": 0.84, "density_g_per_cm3": 8.56, "volume_Å3_per_atom": 26.6, "magnetic_order": "none", "formation_energy_with_spin_orbit_eV_per_atom": -0.642, "band_gap_with_spin_orbit_eV": 0.0, "states_at_fermi_level_with_spin_orbit_per_eV_per_atom": 0.35, "dimensions_of_bonding": 3, "is_polar": false, "nearest_neighbours_Å": {"Au–Sb": 2.7, "Ag–Sb": 2.85, "Ba–Sb": 3.65}, "neighbours": {"Ba": "8 Sb (4 at 3.65 and 4 at 3.78 Å), 4 Ag at 3.69 Å and 4 Au at 3.70 Å [1 more Sb at 4.30 Å]", "Ag": "4 Sb at 2.85 Å, 4 Ag at 3.42 Å and 4 Ba at 3.69 Å", "Au": "5 Sb (1 at 2.70 and 4 at 2.84 Å) and 4 Ba at 3.70 Å", "Sb1": "4 Au at 2.84 Å, 4 Sb at 3.42 Å and 4 Ba at 3.78 Å [distorted cuboctahedron]", "Sb2": "1 Au at 2.70 Å, 4 Ag at 2.85 Å and 4 Ba at 3.65 Å [1 more Ba at 4.30 Å]"}, "lowest_mixture_of_other_formulas": [{"formula": "BaAuSb", "space_group": "P6_3/mmc", "share_of_atoms": 0.6, "formation_energy_eV_per_atom": -1.061, "structure_is_from": "the Materials Project"}, {"formula": "Ag", "share_of_atoms": 0.2}, {"formula": "Sb", "share_of_atoms": 0.2}], "energy_above_that_mixture_meV_per_atom": -1}, "notes_on_the_results": {"notes": ["The crystal's relaxation began in space group P2_1/m with 10 atoms in the primitive cell, and ended within 0.03 Å of the higher symmetry of space group P4/nmm.", "No lower state came from starting with parallel spins."], "on_the_method": {"known_error": "On compounds with a large volume per atom in our tests, it missed measured formation enthalpies by 0.06 eV per atom and volumes by 1.7% on average. Its competing phases and elements may have used any of our builds. Put on one zero, their energies agreed within 0.13 meV per atom in nine of ten, but about one magnetic run in fifty ended in another state."}}, "run_times": {"relaxation_and_ground_state": ["The learned potential PET-MAD, first guess at the structure, which DFT may not use (10 atoms): 12 s on 4 vCPUs (AMD EPYC).", "r²SCAN+rVV10 single point, 2 runs (10 atoms): 15 s (120 k-points, light settings) and 19 s (32 k-points, spin-polarised) on 4 vCPUs (AMD EPYC).", "r²SCAN+rVV10 single point, 2 runs (10 atoms, 120 k-points, spin-polarised, light settings): 8 s each on 16 vCPUs (AMD EPYC).", "r²SCAN+rVV10 relaxation, 3 runs (10 atoms): from 18 s (144 k-points, 5 steps) to 33 s (300 k-points, 6 steps) on 16 vCPUs (AMD EPYC), summing to 69 s.", "r²SCAN+rVV10 single point with band energies (10 atoms, 168 k-points, bands at 244 k-points): 16 s on 16 vCPUs (AMD EPYC).", "r²SCAN+rVV10 single point with density of states (10 atoms, 72 k-points, 576-point k-mesh for the density of states): 18 s on 16 vCPUs (AMD EPYC).", "r²SCAN+rVV10+SOC single point with density of states (10 atoms, 72 k-points, 576-point k-mesh for the density of states): 31 s on 16 vCPUs (AMD EPYC).", "Together these used 43 vCPU-minutes."]}}